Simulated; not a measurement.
{"material": "amorphous SiO₂/largely crystalline HfO₂ with an oxide layer of 50% P and 50% V, at 10.9×10¹⁴ cations/cm²", "family": "thinner and thicker dipole layers between amorphous silica and largely crystalline hafnia", "design": {"dopant": "P", "codopant": "V", "share": 50, "cations": 12}, "added_cations_1e14_per_cm2": {"P": 5.44, "V": 5.44}, "method": "Learned potentials made this structure. NEP89 quenched the two films, and PET-MAD relaxed them, and then, with every mass set to 25 u, melted the middle of the stack at 5000 K, held it at 3200 K for 4.5 ps, cooled it to 1400 K in 9 ps and then to 100 K, and relaxed it. r²SCAN at 500 eV (PAW, Γ point, dipole correction) then relaxed it for up to 12 steps, towards 0.12 eV/Å. Atoms tagged 0 stayed where the potentials put them, and those tagged 2 moved as one body. The undoped stacks' and crystalline oxides' values were calculated beforehand in the DFT code, with the same PAW files. A threshold shift is the vacuum step of a blank, which is the same stack with a layer of HfO₂, less this stack's. In trials with P alone, at eight cations a cell, no chain of bonds joined the silica to the hafnia in 3 of 16 cells. The shift of such a cell is that of two separate faces with the oxide between them, and not of a bonded gate stack. The blank's layer has as many cations as this one. What HSE06 adds to the blank is taken from a blank with eight. No cell was tested for whether bonds still join the silica to the hafnia.", "check_against_measurements": "At this dose the method failed its check. With La, Al and Y, mean shifts from the blank were 0.37 V off, where predicting no shift gives 0.29, though the three came out in the measured order. From the stack with no layer, which wasn't the check's zero, they were 0.20 V off. The measured values were interpolated or scaled from other doses, and the other elements and quantities are unchecked at this one. No measured shift was compared for P. No measured shift was compared for V.", "limits": "There is no silicon channel, gate metal or fixed charge, and the layer was put at the interface by hand. The potentials have no explicit long-range electrostatics. PET-MAD's energies favour large dipoles more than r²SCAN's do, so it probably exaggerates differences between layers. The slab's free faces can set its gap. The melt's height is fixed by an assumed volume for each oxide, which the added thickness mostly repeats.", "note": "This is one small glass. Its step scatters from glass to glass by 0.6 to 1.2 V, depending on the layer, so only the mean of many is a prediction. A state's shares are as the DFT code divides it among the atoms, and another division would give other shares.", "zero_of_the_shifts": "The blank only adds HfO₂ to HfO₂, which should shift nothing, yet its vacuum step lies 0.41 ± 0.05 V from that of the stack with no layer, for an unknown cause. So the zero of these shifts is unsure by about that much, and those from the blank were mostly more negative than the measured ones.", "r2SCAN": {"vacuum_step_hafnia_less_silica_eV": -2.298, "slab_gap_eV": 2.009, "highest_filled_state_shares": {"Si": 0.0, "O": 0.94, "Hf": 0.0, "V": 0.01, "P": 0.05}, "lowest_empty_state_shares": {"Si": 0.0, "O": 0.25, "Hf": 0.03, "V": 0.72, "P": 0.0}, "threshold_shift_V": 0.305, "largest_force_left_eV_per_angstrom": 0.042, "dopants": {"P": {"effective_coordination_number": 3.91, "oxygen_bond_angstrom": 1.533, "share_of_its_oxygens_on_Si": 0.09, "share_of_its_oxygens_on_Hf": 0.57}, "V": {"effective_coordination_number": 3.8, "oxygen_bond_angstrom": 1.719, "share_of_its_oxygens_on_Si": 0.19, "share_of_its_oxygens_on_Hf": 0.24}}, "Si_O_Si_bridges": 45, "oxygens_on_one_Si": 6, "O_O_bonds": 0}, "structure_from_the_learned_potentials": {"cell_angstrom": [10.5, 10.5, 32.0], "elements": "Si Si Si O O Si O Si O O O O O Si O Si O Si O O O Si O O Si O O O O O Si Si Si O Si Si O Si O O O O Si O Si O O O O O Si Si O O O Si Si O O O Si O O Si O O O O O O O O O O Hf O Hf Hf Hf O O Hf O O O O O O Hf Hf O Hf Hf O O Hf Hf O O Hf Hf Hf O O O Hf O Hf O Hf Hf O O O O O Hf O O Hf O O O O O O O O O O Hf O O O O O Hf O O Hf O O O Hf O O O V O O O O O V P O O O O O O O P O O V O O O O O P P V O O V O V O O P O P O O", "tags": "011111111000010101011101111100100011001111100111110000000001000010010111211122221121122112212122121221212111221211121122111121211211222121222221111111111111111111111111111111111111111111", "positions_angstrom": [[6.223, 4.49, 6.568], [6.38, 4.506, 9.625], [8.326, 2.374, 9.954], [4.301, 3.054, 12.21], [9.528, 9.531, 12.65], [1.406, 5.662, 10.786], [0.833, 5.076, 9.394], [0.499, 10.239, 12.667], [9.376, 4.411, 14.068], [4.187, 0.811, 5.918], [7.568, 8.087, 6.019], [6.368, 3.982, 8.096], [7.666, 4.291, 5.82], [4.864, 7.371, 12.442], [9.73, 7.758, 7.5], [4.618, 1.486, 12.016], [4.166, 2.169, 8.112], [8.908, 8.216, 11.899], [9.373, 4.705, 7.755], [7.932, 0.892, 10.55], [3.558, 0.551, 12.775], [3.165, 9.705, 13.58], [4.89, 8.663, 6.373], [1.549, 9.73, 13.811], [7.36, 7.244, 14.278], [7.112, 5.918, 9.922], [6.922, 5.765, 14.801], [7.581, 8.327, 10.965], [3.679, 10.112, 8.211], [10.27, 10.38, 7.228], [7.66, 0.362, 8.987], [9.988, 9.17, 8.242], [6.169, 7.696, 6.828], [6.127, 0.39, 8.393], [6.586, 7.454, 10.021], [4.109, 4.535, 11.601], [9.416, 6.224, 5.471], [9.2, 7.764, 5.966], [9.713, 3.192, 10.056], [2.563, 4.674, 11.25], [3.614, 8.336, 12.821], [0.356, 5.67, 12.024], [1.022, 8.472, 10.385], [8.571, 9.499, 8.919], [10.389, 3.931, 8.767], [5.19, 7.583, 10.847], [8.284, 1.775, 8.396], [7.157, 3.362, 10.448], [1.98, 7.175, 10.517], [10.076, 1.934, 15.308], [9.216, 4.729, 6.124], [3.746, 9.859, 6.591], [6.428, 7.874, 8.452], [5.076, 3.48, 5.963], [2.205, 9.547, 6.05], [0.645, 10.102, 5.895], [0.906, 2.618, 6.225], [0.977, 9.071, 8.862], [0.717, 1.18, 5.423], [4.882, 4.622, 10.183], [3.995, 2.358, 6.492], [5.842, 6.102, 6.53], [2.51, 2.918, 6.099], [4.596, 0.791, 8.874], [4.563, 1.02, 10.457], [0.59, 2.769, 7.845], [10.373, 3.712, 5.549], [1.288, 9.769, 11.303], [10.183, 8.895, 5.2], [6.091, 7.792, 13.411], [6.1, 1.23, 12.636], [4.544, 5.763, 12.586], [9.676, 4.601, 24.978], [4.91, 10.117, 19.958], [3.411, 0.554, 18.883], [1.919, 7.451, 18.463], [0.927, 0.466, 25.271], [6.176, 8.374, 26.368], [2.672, 3.127, 26.37], [6.176, 9.848, 24.979], [5.893, 2.563, 18.613], [8.992, 9.717, 19.515], [6.175, 1.875, 24.785], [0.898, 5.551, 23.204], [2.531, 8.54, 20.637], [4.424, 1.831, 26.743], [0.926, 1.836, 26.743], [6.323, 1.429, 21.361], [6.501, 2.709, 22.843], [9.675, 3.129, 26.371], [2.677, 9.851, 24.985], [9.717, 8.219, 22.847], [6.172, 3.126, 26.37], [7.492, 8.518, 22.973], [0.926, 7.084, 26.744], [9.679, 8.378, 26.372], [7.419, 2.635, 19.919], [2.676, 1.878, 24.785], [8.411, 4.222, 19.581], [4.425, 0.464, 25.27], [4.423, 5.712, 25.264], [9.552, 1.278, 22.231], [6.179, 7.124, 24.781], [4.799, 8.5, 22.522], [7.921, 1.831, 26.742], [8.674, 5.126, 21.303], [2.274, 3.699, 22.082], [2.888, 1.71, 22.564], [7.926, 7.081, 26.737], [0.925, 5.717, 25.268], [6.164, 10.062, 22.4], [0.922, 4.278, 26.797], [8.459, 3.078, 22.088], [4.506, 3.094, 22.799], [2.347, 5.928, 21.304], [4.424, 4.272, 26.791], [4.205, 4.576, 21.424], [9.501, 9.872, 21.686], [9.682, 1.88, 24.787], [2.676, 8.376, 26.37], [4.458, 0.501, 23.164], [7.695, 5.622, 23.129], [9.557, 9.806, 17.505], [7.781, 0.764, 23.215], [7.924, 4.273, 26.793], [6.997, 10.247, 18.415], [9.678, 9.85, 24.984], [8.555, 7.19, 13.12], [8.959, 1.26, 20.134], [6.175, 4.598, 24.978], [2.866, 7.666, 22.453], [2.992, 1.347, 20.668], [4.427, 7.079, 26.737], [2.674, 7.128, 24.783], [9.686, 7.13, 24.784], [0.126, 8.577, 19.809], [7.924, 5.713, 25.266], [4.425, 5.925, 23.091], [2.672, 4.6, 24.982], [7.925, 0.462, 25.27], [4.428, 9.521, 26.795], [7.924, 9.522, 26.796], [0.928, 9.526, 26.8], [6.234, 6.954, 22.605], [2.651, 8.145, 16.104], [2.211, 5.444, 16.949], [5.779, 7.989, 18.958], [8.983, 8.277, 17.011], [3.451, 2.219, 17.761], [4.905, 6.475, 20.711], [9.63, 6.842, 21.578], [6.248, 2.989, 14.357], [7.223, 6.629, 20.629], [10.018, 2.525, 13.872], [6.149, 9.46, 19.366], [6.044, 5.52, 18.58], [3.848, 4.172, 19.491], [7.612, 3.79, 16.54], [8.314, 2.159, 13.261], [1.184, 8.453, 23.01], [0.165, 4.453, 21.065], [10.282, 7.181, 16.891], [1.592, 8.578, 19.4], [4.117, 9.764, 17.43], [7.976, 8.084, 15.538], [1.559, 6.814, 16.548], [3.963, 9.835, 14.991], [5.162, 7.834, 16.11], [10.05, 7.863, 10.779], [6.252, 4.074, 21.257], [1.162, 3.66, 13.77], [6.973, 1.646, 13.887], [1.319, 4.91, 21.911], [6.462, 4.264, 15.588], [7.088, 9.326, 20.616], [8.312, 7.922, 18.506], [0.357, 5.124, 13.718], [1.771, 9.996, 18.761], [4.558, 3.482, 18.082], [4.926, 4.235, 16.544], [0.292, 1.332, 12.756], [6.027, 6.549, 19.615], [0.993, 6.296, 14.819], [4.093, 8.828, 16.204], [7.093, 0.609, 14.904], [0.936, 1.1, 22.94]]}, "structure_after_r2SCAN": {"cell_angstrom": [10.5, 10.5, 32.0], "elements": "Si Si Si O O Si O Si O O O O O Si O Si O Si O O O Si O O Si O O O O O Si Si Si O Si Si O Si O O O O Si O Si O O O O O Si Si O O O Si Si O O O Si O O Si O O O O O O O O O O Hf O Hf Hf Hf O O Hf O O O O O O Hf Hf O Hf Hf O O Hf Hf O O Hf Hf Hf O O O Hf O Hf O Hf Hf O O O O O Hf O O Hf O O O O O O O O O O Hf O O O O O Hf O O Hf O O O Hf O O O V O O O O O V P O O O O O O O P O O V O O O O O P P V O O V O V O O P O P O O", "tags": "011111111000010101011101111100100011001111100111110000000001000010010111211122221121122112212122121221212111221211121122111121211211222121222221111111111111111111111111111111111111111111", "positions_angstrom": [[6.223, 4.49, 6.568], [6.372, 4.461, 9.63], [8.338, 2.361, 9.946], [4.252, 2.937, 12.226], [9.512, 9.324, 12.68], [1.419, 5.598, 10.755], [0.857, 5.065, 9.351], [0.461, 10.067, 12.687], [9.334, 4.222, 13.981], [4.187, 0.811, 5.918], [7.568, 8.087, 6.019], [6.368, 3.982, 8.096], [7.666, 4.291, 5.82], [4.805, 7.247, 12.374], [9.73, 7.758, 7.5], [4.571, 1.37, 12.023], [4.166, 2.169, 8.112], [8.883, 8.067, 11.842], [9.373, 4.705, 7.755], [7.943, 0.882, 10.545], [3.512, 0.421, 12.773], [3.117, 9.556, 13.54], [4.89, 8.663, 6.373], [1.513, 9.577, 13.835], [7.302, 7.033, 14.135], [7.086, 5.88, 9.921], [6.862, 5.596, 14.758], [7.552, 8.284, 10.94], [3.679, 10.112, 8.211], [10.27, 10.38, 7.228], [7.662, 0.362, 8.983], [9.988, 9.17, 8.242], [6.169, 7.696, 6.828], [6.127, 0.39, 8.393], [6.559, 7.412, 9.998], [4.081, 4.409, 11.587], [9.416, 6.224, 5.471], [9.2, 7.764, 5.966], [9.721, 3.188, 10.06], [2.539, 4.571, 11.227], [3.55, 8.196, 12.768], [0.34, 5.576, 11.975], [1.008, 8.391, 10.351], [8.571, 9.499, 8.919], [10.389, 3.931, 8.767], [5.145, 7.498, 10.797], [8.286, 1.773, 8.389], [7.17, 3.339, 10.457], [1.986, 7.11, 10.504], [10.055, 1.816, 15.308], [9.216, 4.729, 6.124], [3.746, 9.859, 6.591], [6.428, 7.874, 8.452], [5.076, 3.48, 5.963], [2.205, 9.547, 6.05], [0.645, 10.102, 5.895], [0.906, 2.618, 6.225], [0.977, 9.071, 8.862], [0.717, 1.18, 5.423], [4.872, 4.511, 10.19], [3.995, 2.358, 6.492], [5.842, 6.102, 6.53], [2.51, 2.918, 6.099], [4.596, 0.791, 8.874], [4.533, 0.955, 10.46], [0.59, 2.769, 7.845], [10.373, 3.712, 5.549], [1.268, 9.638, 11.332], [10.183, 8.895, 5.2], [6.043, 7.651, 13.328], [6.051, 1.068, 12.637], [4.499, 5.647, 12.564], [9.135, 3.992, 24.739], [4.504, 9.601, 19.883], [3.244, 0.357, 18.664], [1.76, 7.223, 18.322], [0.386, -0.143, 25.032], [5.635, 7.765, 26.129], [2.131, 2.519, 26.131], [5.635, 9.239, 24.739], [5.137, 1.932, 18.47], [8.604, 9.23, 19.413], [5.634, 1.267, 24.546], [0.303, 4.95, 22.964], [2.166, 8.145, 20.587], [3.883, 1.222, 26.504], [0.385, 1.227, 26.504], [5.806, 0.914, 21.158], [5.954, 2.2, 22.634], [9.134, 2.521, 26.131], [2.136, 9.242, 24.745], [9.175, 7.633, 22.628], [5.632, 2.518, 26.13], [6.973, 7.947, 22.768], [0.385, 6.475, 26.504], [9.138, 7.77, 26.133], [6.819, 2.0, 19.653], [2.135, 1.269, 24.546], [7.801, 3.597, 19.37], [3.884, -0.145, 25.03], [3.882, 5.104, 25.024], [9.019, 0.765, 22.06], [5.638, 6.516, 24.542], [4.304, 7.938, 22.391], [7.38, 1.222, 26.502], [8.15, 4.555, 21.047], [1.738, 3.192, 21.828], [2.399, 1.216, 22.338], [7.386, 6.472, 26.498], [0.384, 5.109, 25.028], [5.629, 9.508, 22.155], [0.381, 3.669, 26.557], [7.926, 2.566, 21.937], [3.966, 2.603, 22.641], [1.794, 5.444, 21.09], [3.883, 3.664, 26.552], [3.669, 4.038, 21.164], [9.037, 9.335, 21.536], [9.141, 1.272, 24.547], [2.135, 7.768, 26.131], [3.922, -0.04, 22.924], [7.162, 5.042, 22.89], [9.253, 9.524, 17.444], [7.239, 0.185, 22.986], [7.383, 3.665, 26.553], [6.573, 9.853, 18.334], [9.137, 9.242, 24.744], [8.496, 6.952, 12.983], [8.455, 0.748, 19.999], [5.634, 3.989, 24.739], [2.358, 7.115, 22.303], [2.774, 1.104, 20.436], [3.886, 6.47, 26.498], [2.133, 6.519, 24.544], [9.145, 6.521, 24.545], [-0.134, 8.27, 19.608], [7.383, 5.104, 25.026], [3.889, 5.362, 22.849], [2.132, 3.992, 24.742], [7.384, -0.146, 25.031], [3.887, 8.912, 26.556], [7.383, 8.914, 26.556], [0.387, 8.918, 26.561], [5.719, 6.395, 22.376], [2.688, 7.771, 15.968], [2.035, 5.133, 16.891], [5.363, 7.511, 18.758], [8.827, 7.992, 16.853], [2.873, 1.94, 17.399], [4.398, 5.972, 20.484], [9.092, 6.316, 21.297], [6.231, 2.946, 14.19], [6.722, 6.066, 20.388], [9.983, 2.361, 13.852], [5.725, 8.973, 19.21], [5.516, 5.048, 18.33], [3.32, 3.804, 19.19], [7.333, 3.569, 16.512], [8.282, 1.949, 13.249], [0.639, 7.853, 22.838], [-0.355, 3.938, 20.77], [10.189, 6.966, 16.758], [1.353, 8.31, 19.286], [3.984, 9.453, 17.358], [7.934, 7.938, 15.335], [1.48, 6.552, 16.485], [3.928, 9.612, 14.946], [5.209, 7.656, 16.023], [10.028, 7.767, 10.709], [5.676, 3.507, 21.013], [1.123, 3.475, 13.67], [6.917, 1.54, 13.867], [0.777, 4.393, 21.648], [6.259, 4.111, 15.51], [6.67, 8.754, 20.443], [8.022, 7.539, 18.269], [0.316, 4.939, 13.625], [1.626, 9.727, 18.725], [4.022, 3.125, 17.776], [4.625, 3.821, 16.282], [0.245, 1.159, 12.757], [5.521, 6.05, 19.391], [0.944, 6.082, 14.752], [4.06, 8.554, 16.1], [6.938, 0.615, 14.994], [0.441, 0.585, 22.668]]}, "run_times": ["melt and quench of 2 cells with the learned potential PET-MAD, 64 runs (186 atoms): 2,482 to 6,458 s each on 4 vCPUs (AMD EPYC, Intel Xeon).", "r²SCAN relaxation, 127 runs (186 atoms): 178 to 1,046 s each on 16 vCPUs (AMD EPYC, Intel Xeon).", "HSE06 single point, 4 runs (186 atoms): 775 to 1,343 s each on 16 vCPUs (AMD EPYC, Intel Xeon)."]}